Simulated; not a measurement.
{"formula": "NaCr5Se8", "space_group": "C2/m", "property": "phonon spectrum", "method": {"name": "harmonic phonons by finite displacements in r²SCAN", "program": "Our DFT code for the forces and phonopy 4.13 for the interpolation, with our own scripts for the force constants and sums", "known_error": "In our tests of r²SCAN, 11 of 136 crystals with a measured structure had an imaginary mode, and in 7 crystals whose lowest mode was at 20i to 73i cm⁻¹, VASP's lay within 9 cm⁻¹ of it."}, "notes": ["The force constants are from frozen waves at 6 distinct wavevectors, on a superlattice that is at least 7 Å across.", "The zone's boundary is listed only where a wave doubles the cell.", "The dispersion's lines are in the reciprocal axes of the conventional cell, and run from Γ up to the wave that doubles the primitive cell. A point with * is interpolated, which is least sure for the lowest branches, and can make a real mode imaginary. On a superlattice under 10 Å across, a low mode with * can be off by half or more, as one was in our test of HfVGe. Without the LO–TO splitting, its longitudinal modes may be too low at ζ = 0, and any interpolated point is less sure.", "A negative frequency is an imaginary one.", "Wavevectors q are in the reciprocal axes of the conventional cell.", "The remaining notes are on the crystal's structure and ground state.", "r²SCAN can choose the wrong magnetic order, or give one to a crystal that really has none."], "caution": "Some of these results are doubtful; see the notes after them.", "values": {"has_imaginary_modes": true, "most_imaginary_frequency_cm-1": -75, "most_imaginary_at": "q = (1/2, 1/2, 1/2)", "highest_frequency_cm-1": 308, "optical_frequencies_at_gamma_cm-1": [-58, 22, 49, 70, 72, 82, 89, 106, 106, 107, 113, 121, 126, 137, 139, 141, 145, 162, 162, 165, 173, 179, 187, 207, 215, 220, 222, 229, 229, 237, 240, 251, 254, 275, 281, 283, 291, 295, 306], "frequencies_at_zone_boundary_cm-1": {"q = (1/2, 1/2, 1/2)": [-75, 7, 95, 100, 104, 106, 110, 111, 119, 119, 120, 124, 126, 132, 135, 140, 143, 145, 152, 154, 163, 167, 178, 179, 188, 194, 196, 217, 220, 220, 229, 230, 238, 242, 244, 249, 259, 265, 268, 277, 277, 304], "q = (1/2, 1/2, 0)": [-75, 9, 96, 100, 101, 105, 108, 112, 117, 118, 125, 127, 128, 133, 138, 141, 143, 145, 149, 154, 163, 166, 177, 178, 189, 192, 199, 218, 220, 220, 230, 230, 238, 241, 251, 252, 255, 258, 261, 279, 281, 305], "q = (0, 0, 1/2)": [-56, 22, 31, 35, 55, 57, 62, 64, 76, 92, 94, 105, 106, 110, 127, 129, 137, 141, 142, 143, 146, 163, 168, 172, 182, 190, 214, 216, 219, 221, 226, 234, 238, 239, 259, 261, 273, 279, 288, 292, 295, 308], "q = (1, 0, 1/2)": [-49, 16, 22, 37, 53, 63, 68, 71, 72, 77, 78, 109, 115, 117, 122, 134, 139, 139, 145, 146, 151, 159, 164, 172, 176, 191, 207, 215, 218, 221, 227, 232, 241, 246, 259, 264, 275, 279, 283, 294, 295, 302], "q = (1, 0, 0)": [-43, 22, 26, 42, 49, 53, 65, 66, 82, 85, 94, 105, 107, 113, 119, 131, 133, 138, 145, 147, 150, 154, 168, 171, 178, 190, 216, 216, 219, 227, 230, 232, 239, 244, 249, 259, 273, 279, 288, 295, 296, 308]}, "dispersion_cm-1": {"(ζ, 0, 0)": {"ζ = 0": [-58, 0, 0, 0, 22, 49, 70, 72, 82, 89, 106, 106, 107, 113, 121, 126, 137, 139, 141, 145, 162, 162, 165, 173, 179, 187, 207, 215, 220, 222, 229, 229, 237, 240, 251, 254, 275, 281, 283, 291, 295, 306], "ζ = 1/2*": [-50, 18, 21, 25, 39, 50, 65, 65, 86, 86, 104, 105, 107, 114, 116, 129, 136, 140, 142, 145, 153, 159, 167, 172, 178, 189, 212, 215, 219, 226, 228, 231, 237, 243, 250, 257, 273, 281, 289, 290, 295, 307], "ζ = 1": [-43, 22, 26, 42, 49, 53, 65, 66, 82, 85, 94, 105, 107, 113, 119, 131, 133, 138, 145, 147, 150, 154, 168, 171, 178, 190, 216, 216, 219, 227, 230, 232, 239, 244, 249, 259, 273, 279, 288, 295, 296, 308]}, "(0, ζ, 0)": {"ζ = 0": [-58, 0, 0, 0, 22, 49, 70, 72, 82, 89, 106, 106, 107, 113, 121, 126, 137, 139, 141, 145, 162, 162, 165, 173, 179, 187, 207, 215, 220, 222, 229, 229, 237, 240, 251, 254, 275, 281, 283, 291, 295, 306], "ζ = 5/12*": [-75, 15, 86, 99, 104, 108, 109, 110, 113, 118, 121, 121, 126, 136, 137, 139, 140, 145, 148, 155, 162, 164, 176, 178, 178, 199, 199, 216, 221, 222, 231, 236, 237, 241, 251, 252, 254, 256, 264, 280, 281, 303], "ζ = 1/2*": [-75, 9, 95, 100, 103, 103, 108, 112, 115, 119, 123, 127, 130, 132, 138, 142, 142, 145, 150, 154, 164, 165, 176, 180, 185, 196, 197, 218, 220, 220, 230, 231, 237, 242, 252, 253, 254, 258, 261, 279, 282, 305], "ζ = 1": [-43, 22, 26, 42, 49, 53, 65, 66, 82, 85, 94, 105, 107, 113, 119, 131, 133, 138, 145, 147, 150, 154, 168, 171, 178, 190, 216, 216, 219, 227, 230, 232, 239, 244, 249, 259, 273, 279, 288, 295, 296, 308]}, "(0, 0, ζ)": {"ζ = 0": [-58, 0, 0, 0, 22, 49, 70, 72, 82, 89, 106, 106, 107, 113, 121, 126, 137, 139, 141, 145, 162, 162, 165, 173, 179, 187, 207, 215, 220, 222, 229, 229, 237, 240, 251, 254, 275, 281, 283, 291, 295, 306], "ζ = 1/4*": [-57, 21, 21, 23, 37, 56, 65, 67, 80, 91, 99, 105, 109, 110, 123, 132, 134, 139, 142, 145, 151, 163, 168, 172, 181, 189, 211, 215, 219, 221, 226, 232, 236, 243, 252, 257, 273, 282, 285, 291, 295, 307], "ζ = 1/2": [-56, 22, 31, 35, 55, 57, 62, 64, 76, 92, 94, 105, 106, 110, 127, 129, 137, 141, 142, 143, 146, 163, 168, 172, 182, 190, 214, 216, 219, 221, 226, 234, 238, 239, 259, 261, 273, 279, 288, 292, 295, 308]}}, "density_of_states": {"bin_width_cm-1": 20, "percent_of_modes": [1, 2, 3, 4, 6, 11, 10, 11, 7, 5, 4, 11, 9, 6, 5, 2], "percent_imaginary": 2.4}, "mean_frequency_cm-1": null, "zero_point_energy_meV_per_atom": null, "vibrational_entropy_J_per_K_mol_atoms": null, "isochoric_heat_capacity_J_per_K_mol_atoms": null}, "structure": {"cell": {"a": 19.059, "b": 3.664, "c": 8.987, "beta": 106.44}, "sites": [["Na", "2a", 0, 0, 0], ["Cr", "2d", 0, 0.5, 0.5], ["Cr", "4i", 0.1561, 0, 0.4664], ["Cr", "4i", 0.2044, 0, 0.8338], ["Se", "4i", 0.0774, 0, 0.6475], ["Se", "4i", 0.2629, 0, 0.3469], ["Se", "4i", 0.3303, 0, 0.0119], ["Se", "4i", 0.4211, 0, 0.6892]], "relaxed_in": "r²SCAN", "starting_structure": "a calculated one from the Materials Project"}, "ground_state": {"method": "r²SCAN", "program": "our DFT code", "energy_above_hull_meV_per_atom": 15, "magnetic_order": "ferromagnetic"}, "notes_on_the_results": {"notes": ["No Born charges could be had, so the LO–TO splitting is left out near Γ, and the top of each band of modes may be too low. So may the highest frequency, and any gap between the bands may be too wide or not be real.", "There are imaginary modes at 6 of the 6 wavevectors that were calculated. The lowest calculated mode is 75i cm⁻¹ at q = (1/2, 1/2, 1/2). It has 100% of its kinetic energy on Na, and moves the atoms mostly along a. Na moves furthest. So the crystal would distort at 0 K, unless zero-point motion prevents it. Heat can make such a structure stable, which harmonic phonons can't show.", "The sums over the modes don't count as values, since they need every mode to be real. With every imaginary mode, which is 2.4% of all, taken as a real one of the same size, the sums over the zone give a mean frequency of 169 cm⁻¹, a zero-point energy of 31.5 meV per atom, and at 298 K an entropy of 33.8 and a heat capacity of 23.4 J/(K·mol of atoms).", "The forces are those of its calculated ferromagnetic order at 0 K.", "The remaining notes are on the crystal's structure and ground state.", "Without a U, the gap in r²SCAN of a compound with moments on an open d shell can be several times too narrow."]}, "run_times": {"this_property": ["Our DFT code, r²SCAN single point, 122 runs (spin-polarised): from 35 s (14 atoms, 192 k-points) to 4.5 min (28 atoms, 96 k-points) on 16 vCPUs (AMD EPYC), summing to 5.4 h.", "Our DFT code, PBEsol+U single point, 12 runs (14 atoms, spin-polarised): from 12 s (25 k-points, light settings) to 53 s (40 k-points) on 4 vCPUs (AMD EPYC), summing to 6.0 min.", "Our DFT code, PBEsol+U single point, 2 runs (14 atoms, spin-polarised): 16 s (160 k-points) and 31 s (405 k-points) on 16 vCPUs (AMD EPYC).", "Our DFT code, PBEsol+U search for the lowest filling of the orbitals, 2 runs (14 atoms, 10 k-points, spin-polarised, light settings): 10 to 20 s each on 4 vCPUs (AMD EPYC).", "Our DFT code, PBEsol+U relaxation (14 atoms, 80 k-points, spin-polarised, 6 steps): 29 s on 16 vCPUs (AMD EPYC).", "Our DFT code, PBEsol+U single point with band energies, 4 runs (14 atoms, 405 k-points, spin-polarised): from 32 s (bands at 10 k-points) to 67 s (bands at 228 k-points) on 16 vCPUs (AMD EPYC), summing to 3.0 min.", "phonopy, phonon spectrum and thermal properties from given force constants (14 atoms): 3 s on 4 vCPUs (AMD EPYC).", "phonopy, phonon density of states from given force constants (14 atoms): 2 s on 4 vCPUs (AMD EPYC).", "phonopy, phonon dispersion from given force constants (14 atoms): 1 s on 4 vCPUs (AMD EPYC).", "Together these used 89 vCPU-hours."]}}